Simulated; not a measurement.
{"formula": "Y4NBr3Cl2", "space_group": "C2/m", "property": "optical response and colour of a metal", "method": {"name": "r²SCAN+rVV10", "program": "dft", "known_error": "In our tests on 21 metals, its reflectance near 633 nm missed the measured one by 4 percentage points in the median, but by 19 to 28 in copper, TiN and AuAl₂, and in an earlier test by 38 in VN."}, "notes": ["The spectrum is that of independent particles, without local fields or spin–orbit coupling. The free electrons' damping isn't calculated, but taken as 0.1 eV. The transitions between bands are smeared by 0.1 eV, and their lifetimes, which would smooth peaks and dips, are left out.", "A reflectance is a flat surface's at normal incidence, and the colour is that of its mirror reflection in daylight. They and ε are means over polarisations. The film is free-standing and has that mean ε, and the sunlight is AM1.5G. The sphere is far smaller than the wavelength, and a value for a range is a mean over photon energy. The dip is the lowest clear local minimum from 390 to 750 nm, and its place is only rough.", "The lowest plasmon is taken as the first energy at which ε₁ rises through zero with an ε₂ under 2, or under 5 if that zero is sharp. The strongest peak of energy loss can lie far higher."], "caution": "Some of these results are doubtful; see the notes after them.", "structure": {"cell": {"a": 17.022, "b": 3.694, "c": 7.864, "beta": 103.8}, "sites": [["Y", "4i", 0.1412, 0, 0.0761], ["Y", "4i", 0.5006, 0, 0.2012], ["N", "2a", 0, 0, 0], ["Br", "2c", 0, 0, 0.5], ["Br", "4i", 0.3279, 0, 0.1844], ["Cl", "4i", 0.337, 0, 0.6624]], "relaxed_in": "r²SCAN+rVV10", "starting_structure": "a calculated one from the Open Quantum Materials Database"}, "values": {"unscreened_plasma_energy_of_free_electrons_eV": 1.56, "least_unscreened_plasma_energy_over_polarisations_eV": 0.31, "polarisation_of_plasmon_and_onset": "in the direction in which the crystal conducts best", "lowest_plasmon_eV": 1.0, "interband_onset_eV": null, "width_of_clear_window_above_plasmon_eV": 0.0, "reflectance_percent": {"450 nm": 34, "550 nm": 33, "633 nm": 34, "650 nm": 37}, "permittivity_at_633_nm": {"ε1": 2.1, "ε2": 5.7}, "dip_in_reflectance": {"wavelength_nm": 580, "reflectance_percent": 30}, "interband_ε2": {"0.5 eV": 1.4, "0.75 eV": 0.87, "1 eV": 2.1, "1.25 eV": 6.2, "1.5 eV": 16, "2 eV": 5.7, "3 eV": 3.2, "5 eV": 1.4}, "colour_CIELAB": {"L*": 65, "a*": -4, "b*": -1, "C*": 4}, "sunlight_absorbed_by_an_opaque_piece_percent": 62, "daylight_through_a_10_nm_film_percent": 55, "width_of_hyperbolic_range_eV": 0.64, "absorption_of_a_small_sphere_in_water_um2_per_um3": {"400 to 700 nm": 30, "700 to 1350 nm": 6.1}, "mean_interband_ε2_from_800_to_2500_nm": 5.1}, "ground_state": {"method": "r²SCAN+rVV10", "program": "dft", "energy_above_hull_meV_per_atom": 43, "magnetic_order": "none"}, "notes_on_the_results": {"notes": ["The free electrons' plasma energy is 1.56 eV (2.6 along b, 0.4 at 38° from a and 0.3 at 51° from c). The plasmon is given for light polarised in the direction in which the crystal conducts best. With the transitions between bands, the lowest plasmon lies at 1.00 eV, where that polarisation's ε₁ rises through zero and ε₂, with the free electrons' part, is 2.4. With such a loss a zero counts only if its width is under a fifth of its energy, and this one's width is 0.11 eV, which depends on the assumed damping.", "Up to 8 eV, the mean ε₂ of the transitions between bands has a local peak of 16 at 1.5 eV. For light polarised in the direction in which the crystal conducts best, the ε₂ of the transitions between bands is already over 1 at 0.3 eV, the lowest energy that is looked at, so no onset is given. But it falls under 1 higher up. Counting only energies below 5 eV, it stays there longest from 3.03 eV, and that stretch ends at 4.72 eV. It is over 1 at the plasmon, so no clear window, in which it would stay under 1, opens there.", "At 633 nm, by axis, ε is −2.8 + 3.9i along b, 3.3 + 4.6i at 24° from c and 5.8 + 8.5i at 38° from a. Depending on the polarisation, the reflectance runs from 20 to 48%, a contrast of 29 points by the unrounded values.", "Between 0.5 and 5 eV, a small sphere of it in water absorbs with its most prominent peak at 2.66 eV, where its cross-section for each volume is 48 μm² per μm³ and ε is −1.9 + 2.4i for the polarisation that absorbs most. The sphere's plasmon needs ε₁ near −3.5 and a small ε₂.", "From 0.3 eV, the lowest energy that is looked at, to 0.94 eV the crystal is hyperbolic: ε₁ is negative for one polarisation and positive for another, and in both larger in size than ε₂. The loss matters least at 0.64 eV, where ε is −24 + 3.8i along b and 8.2 + 0.12i nearly perpendicular to the ab plane. Its upper end is set by the negative ε₁, and just beyond it ε is −2.3 + 2.4i along b.", "Its free electrons move almost only along one direction. Such a metal often opens a gap by a Peierls distortion, which needs a larger cell or less symmetry than the relaxation allows.", "The remaining notes are on the crystal's structure and ground state.", "The ground state's bands, in r²SCAN+rVV10, touch or overlap only slightly, and that functional can close a real gap."]}, "run_times": {"this_property": ["r²SCAN+rVV10 single point with independent-particle optics (10 atoms, 160 k-points, 80-point k-mesh for the optics, 129 bands, k·p interpolation between the k-points): 1.8 min on 4 vCPUs (Intel Xeon)."]}}